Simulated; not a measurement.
{"step": "IrF2* + H* → IrF* + HF*", "face": "IrSi(011)", "about": "Part of a network of reactions for the thermal atomic layer deposition of IrSi on itself. The slab was cut from the crystal at rev-vdW-DF2's lattice (a = 5.556, b = 3.295, c = 6.265 Å), and is 7.4 Å thick, with its lowest 50% of atoms held and Si outermost. In rev-vdW-DF2 it had the lowest surface energy, by only 1 to 3%, of 38 endings of 9 low-index faces that aren't polar, each in its smallest cell, at chemical potentials midway between those of the film's equilibria with its two neighbouring solids. In rev-vdW-DF2's tests of this slab with Cl, CO and an adatom, a finer k-mesh than the energies' moved an energy of adsorption by up to 0.03 eV (1.6%), and more held layers by 0.07 eV (4.1%), where the percentages are of those energies' mean size.", "method": "Plane-wave PAW DFT in our DFT code. rev-vdW-DF2 made the structures and vibrations, from starts that learned potentials proposed, and r²SCAN+rVV10, optB88-vdW and RPBE are single points on those structures. optB88-vdW is close kin to rev-vdW-DF2, so their agreement shows little, and RPBE has no dispersion, so it binds large fragments too weakly. A star marks what is adsorbed. Each fragment is alone in its cell on a clean face, where a film that grows is crowded and rough. Energies are electronic, with no zero-point energy unless they say so. The slab is Ir48Si48, with its lowest 48 atoms held, in a cell of 1.57 nm² by 25 Å, with a dipole correction. Its k-mesh is 2×2 shifted for structures and 2×2 shifted for energies, which are extrapolated from a Gaussian smearing of 0.2 eV. Each energy had a search for lower electronic states. rev-vdW-DF2's also tested for a magnet, and the other methods have spin only where it found one. Wavenumbers are with the slab held still, so by the reduced mass the stretch of a bond to one of its atoms is too low, by up to about half where that atom is much the lighter. Reactants and products are each at their lowest found, and apart, from runs that aren't among those timed here. Atoms count as bonded within 1.22 times the sum of their covalent radii plus 0.1 Å, and hollows of different stacking aren't told apart.", "search": "The learned potential PET-MAD began 18 scans and 40 guesses with the bonds half made, and refined the lowest, which it also tried at 24 other places. Another learned potential climbed from 32 copies of the lowest tops. DFT tried 3 of the lowest paths, and a lower one may exist. Moves between sites and conformers are taken to be faster than the step. One calculator jumped between all these structures, which is the likely cause of any warning on its trajectory's energy.", "known_errors": ["Against 15 barriers of small molecules on Ru, Rh, Ir and NiAl, derived from measurements (three are those of functionals that match molecular beams, one of them RPBE), the mean absolute error was 0.41 eV (46% of the mean size) in rev-vdW-DF2, 0.50 (55%) in r²SCAN+rVV10, 0.35 (39%) in optB88-vdW and 0.16 (18%) in RPBE. On average rev-vdW-DF2 put the 7 from the gas 0.56 eV (77%) too low, the 5 splittings on the surface 0.29 eV (31%) too low and the 3 recombinations 0.28 eV (22%) too high. In rev-vdW-DF2, 29 differences between them of over 0.2 eV (0.87 on average) were 58% off, and 86% had the right sign. So rev-vdW-DF2 missed our pass mark (0.2 eV and 25%, with differences under 50% off and 85% right in sign). RPBE met it. Trends between faces are barely tested. No measured case had a halogen, a precursor or a large ligand, or was on Mo or a silicide.", "In all 26 whole reactions that were checked against tabulated enthalpies (of metal halides, carbonyls and RuO₄), all four methods put the way from the gaseous precursor to the film too far uphill, by a mean 1.6 to 1.9 eV a molecule (47% to 57% of the mean size). Their spread doesn't show this error, and how it's shared among the steps is unknown.", "A random 162 steps were searched again on PET-MAD alone, about three times as hard and from another seed. In rev-vdW-DF2 its top was over 0.1 eV lower (about 14% of a typical barrier) in 24, and that much higher in 11. Only 10 of the lower ones were converged saddles that lead to the products, and those were at most 0.5 eV lower.", "As a test of the program alone, VASP made r²SCAN+rVV10 single points on the same structures for 1099 steps of smaller fragments without spin. Its barriers differed from our DFT code's by a mean 0.004 eV (0.6% of their mean size), and by at most 0.03."], "outcome": "The top is a saddle that was converged on DFT's forces, with a negative curvature along its mode. DFT relaxations from its two sides gave the structures before and after it. Those could stop at 0.05 eV/Å, so either may be a shelf and no true minimum. The Ir–F distance is already 2.65 Å in the minimum before this saddle, which is past what counts as a bond. ", "top_above_the_reactants_eV": {"r²SCAN+rVV10": 0.32, "optB88-vdW": 0.07, "RPBE": 0.19}, "reaction_energy_eV": {"rev-vdW-DF2": -0.39, "r²SCAN+rVV10": -0.03, "optB88-vdW": -0.5, "RPBE": -0.28, "range": "0.47 eV, 157% of their mean size (0.47 eV without RPBE)", "signs": "too near zero to tell"}, "rates": {"about": "By transition-state theory, at kT/h over the highest in free energy of the top and the two sides, with no tunnelling, diffusion or count of equivalent paths. Where two fragments meet, a constant is per site, and is to be multiplied by both coverages. The adsorbate's atoms vibrate harmonically on a rigid slab, with imaginary modes and those under 50 cm⁻¹ raised to that, which understates the entropy of what is loosely bound.", "°C": [200, 300, 400], "forward": {"rev-vdW-DF2_zero_point_change_to_the_top_eV": -0.06, "rev-vdW-DF2_prefactor_over_the_top_at_300_°C_per_s": "2.0e+12", "log10_rate_constant_per_s": {"rev-vdW-DF2": [11.8, 11.9, 12.0], "r²SCAN+rVV10": [9.5, 10.0, 10.4], "optB88-vdW": [12.1, 12.2, 12.2], "RPBE": [10.8, 11.1, 11.3], "range": [2.6, 2.2, 1.8], "range_without_RPBE": [2.6, 2.2, 1.8]}}, "backward": {"rev-vdW-DF2_zero_point_change_to_the_top_eV": -0.1, "rev-vdW-DF2_prefactor_over_the_top_at_300_°C_per_s": "2.3e+11", "log10_rate_constant_per_s": {"rev-vdW-DF2": [7.2, 7.9, 8.4], "r²SCAN+rVV10": [8.8, 9.2, 9.5], "optB88-vdW": [6.3, 7.2, 7.8], "RPBE": [7.4, 8.1, 8.5], "range": [2.5, 2.0, 1.7], "range_without_RPBE": [2.5, 2.0, 1.7]}}}, "in_rev-vdW-DF2": {"apart": {"IrF2*": "Ir to 2 Ir and 2 Si", "H*": "H to 1 Ir", "IrF*": "Ir to 4 Ir and 2 Si", "HF*": "no bond to the slab"}, "along_the_path": {"before": {"eV_against_the_top_on_the_structures_mesh": -1.31, "parting_Ir1–F2_Å": 2.65, "forming_F2–H4_Å": 2.93, "bonded": "Ir to 2 Ir and 2 Si; F to 1 Si; H to 1 Ir"}, "top": {"eV_against_the_top_on_the_structures_mesh": 0.0, "parting_Ir1–F2_Å": 3.18, "forming_F2–H4_Å": 1.14, "bonded": "Ir to 2 Ir and 2 Si; F to 1 Si; H to 1 Ir"}, "after": {"eV_against_the_top_on_the_structures_mesh": -0.41, "parting_Ir1–F2_Å": 4.14, "forming_F2–H4_Å": 0.95, "bonded": "Ir to 2 Ir and 2 Si"}}, "at_the_top": {"bonds_to_the_slab_Å": {"Ir1–Si(s)": [2.33, 2.33], "Ir1–Ir(s)": [2.58, 2.88], "F2–Si(s)": [2.03], "H4–Ir(s)": [1.95]}, "own_bonds_Å": {"Ir1–F3": 1.89, "F2–H4": 1.14}, "bader_charge_e": -1.22, "bader_charges_e": {"Ir1": -0.35, "F2": -0.74, "F3": -0.57, "H4": 0.44}, "work_function_eV": {"clean": 4.95, "with_it": 5.42}, "d_band_centre_of_the_bonded_atoms_when_clean_eV": -2.1, "largest_move_of_a_slab_atom_Å": 0.41, "wavenumbers_cm-1": "664i 52 80 113 128 147 159 239 467 603 700 1251", "structure_Å": "Ir1 0.00 0.00 1.45; F2 -0.44 -3.11 1.94; F3 -0.63 0.72 3.07; H4 -0.18 -3.82 1.08; Ir(s) -0.61 0.49 -1.01; Ir(s) 1.40 -1.41 -0.64; Si(s) -0.79 -1.89 0.35; Si(s) 1.73 0.83 0.14; Ir(s) -0.23 -3.98 -0.86"}}, "run_times": ["a search for a fragment's poses with the learned potential PET-MAD (99 atoms): 464 s on 16 vCPUs (Intel Xeon).", "a search for a step's saddles with the learned potential PET-MAD (100 atoms): 4,186 s on 16 vCPUs (Intel Xeon).", "rev-vdW-DF2 search for a saddle and its ends in our DFT code, with the learned potential PET-MAD choosing the steps, 5 runs (100 atoms): 319 to 1,765 s each on 16 vCPUs (AMD EPYC, Intel Xeon).", "rev-vdW-DF2 relaxation of a slab in our DFT code (96 atoms): 55 s on 16 vCPUs (AMD EPYC).", "rev-vdW-DF2 single point on a slab in our DFT code, with a search for lower electronic states, 3 runs (96 to 100 atoms): 29 to 651 s each on 16 vCPUs (AMD EPYC, Intel Xeon).", "r²SCAN+rVV10 single point on a slab in our DFT code, with a search for lower electronic states, 2 runs (96 to 100 atoms): 116 to 370 s each on 16 vCPUs (AMD EPYC, Intel Xeon).", "optB88-vdW single point on a slab in our DFT code, with a search for lower electronic states, 2 runs (96 to 100 atoms): 31 to 39 s each on 16 vCPUs (AMD EPYC).", "RPBE single point on a slab in our DFT code, with a search for lower electronic states, 2 runs (96 to 100 atoms): 21 to 34 s each on 16 vCPUs (AMD EPYC).", "searches for saddles and their ends with a learned potential, and not DFT (100 atoms): 20 s on one shared H100.", "rev-vdW-DF2 force constants of an adsorbate by finite differences in our DFT code (100 atoms): 1,451 s on 16 vCPUs (Intel Xeon)."]}